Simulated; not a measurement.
{"formula": "CaF2", "space_group": "Pnma", "property": "electronic permittivity and Born charges", "method": {"name": "HSE06 perturbation theory, with the ions held, on the structure from r²SCAN", "program": "dft", "known_error": "In our tests of HSE06 on 19 crystals without moments, the electronic permittivity was typically 2% from the measured one, and at worst 35% too low."}, "notes": ["The indices and the reflectance, at normal incidence, hold well below the gap and above the vibrations, and the polarisability is by Clausius and Mossotti's relation. A single permittivity is a mean over directions, and the single index and the reflectance follow from the mean electronic permittivity. The principal indices are listed lowest first, and the birefringence is their spread.", "Tensors have x along a and y in the plane of a and b, and a Born tensor is that of the atom at its site's listed position, with a row for each direction of the field. An element's sites are numbered in the structure's order.", "The structure's stability wasn't tested in HSE06.", "The remaining notes are on the crystal's structure and ground state.", "A real form can lie above another if it is made at high pressure or temperature. DFT can also misrank two forms, as r²SCAN puts rutile above anatase, and hcp Co above bcc.", "The gap of a halide in r²SCAN is typically 25 to 35% too narrow, by our tests."], "structure": {"cell": {"a": 5.927, "b": 3.563, "c": 6.972}, "sites": [["Ca", "4c", 0.2492, 0.25, 0.111], ["F", "4c", 0.3573, 0.25, 0.426], ["F", "4c", 0.479, 0.25, 0.8355]], "relaxed_in": "r²SCAN", "starting_structure": "a calculated one from the Materials Project"}, "values": {"electronic_permittivity": 2.25, "refractive_index": 1.5, "principal_refractive_indices": [1.498, 1.499, 1.501], "birefringence": 0.003, "reflectance_below_the_gap": 0.04, "electronic_polarisability_Å3_per_formula_unit": 2.58, "electronic_permittivity_tensor": [[2.24, 0, 0], [0, 2.25, 0], [0, 0, 2.25]], "born_charges_e": [{"site": "Ca", "mean": 2.37, "tensor": [[2.35, 0, 0.03], [0, 2.37, 0], [0.05, 0, 2.39]]}, {"site": "F1", "mean": -1.19, "tensor": [[-1.15, 0, 0.05], [0, -1.15, 0], [0.05, 0, -1.26]]}, {"site": "F2", "mean": -1.19, "tensor": [[-1.2, 0, 0.01], [0, -1.22, 0], [-0.01, 0, -1.13]]}]}, "measured": ["Measured on CaF2 (Fm-3m): electronic permittivity 2.05.", "Measured on CaF2 (fluorite, Fm-3m): electronic permittivity 2.06 (above 10^12 Hz).", "Measured on CaF2 (Fm-3m): electronic permittivity 2.02 (295 K, infrared reflectivity).", "Measured on CaF2 (fluorspar, Fm-3m): refractive index 1.434 (at 589 nm).", "Measured on CaF2 (Fm-3m): refractive index 1.4 (average value).", "Measured on CaF2 (fluorite): refractive index 1.434 (single crystal, average index).", "Measured on CaF2 (Fm-3m): size of the birefringence 0.0025 (evaporated film, from columnar microstructure, optic axis normal to film)."], "ground_state": {"method": "r²SCAN", "program": "dft", "energy_above_hull_meV_per_atom": 35, "magnetic_order": "none"}, "notes_on_the_results": {"notes": ["The remaining notes are on the crystal's structure and ground state.", "The crystal lies 35 meV per atom above another structure of this formula, a measured one (COD 2300449) in space group Fm-3m."]}, "run_times": {"this_property": ["HSE06 single point (12 atoms, 24 k-points): 10 s on 16 vCPUs (AMD EPYC).", "HSE06 DFPT permittivity and Born charges with their ground state (12 atoms, 24 k-points): 89 s on 16 vCPUs (AMD EPYC).", "Together these used 26 vCPU-minutes."]}}